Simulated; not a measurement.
{"formula": "Na2SeI6", "space_group": "R-3", "property": "spin–orbit splittings at the band edges", "method": {"name": "r²SCAN with spin–orbit coupling", "program": "dft", "known_error": "In our tests on 11 semiconductors with no atom heavier than tellurium, r²SCAN's split-off energies were typically 5% under the measured ones (in Carrier and Wei, arXiv:cond-mat/0403409), while its gaps are usually too narrow, and its spin splittings have had only one test against measurement (Sakano et al., arXiv:1205.3005)."}, "notes": ["The bands, and so the gap, were made self-consistent with spin–orbit coupling, with no atom moved.", "The crystal has an inversion, which with time reversal keeps every level twofold, so no band's spins are split.", "Coordinates of k are in the reciprocal axes of the conventional cell.", "The remaining notes are on the crystal's structure and ground state.", "The gap of a halide in r²SCAN+rVV10 is typically 25 to 35% too narrow, by our tests.", "With spin–orbit coupling a gap in r²SCAN+rVV10 is usually too narrow, so it needn't be nearer the real one than the gap without."], "structure": {"cell": {"a": 7.593, "c": 19.525}, "sites": [["Na", "6c", 0, 0, 0.3184], ["Se", "3a", 0, 0, 0], ["I", "18f", 0.0316, 0.3157, 0.0861]], "relaxed_in": "r²SCAN+rVV10", "starting_structure": "a calculated one, made by putting other elements into a structure from the Materials Project or the Crystallography Open Database and relaxing it with the learned potential PET-OMat"}, "values": {"r²SCAN_gap_without_the_coupling_eV": 1.86, "r²SCAN_gap_with_the_coupling_eV": 1.58, "valence_top_at": "near k = (0.21, 0.17, 0.29)", "conduction_bottom_at": "Γ", "valence_spin_splitting_meV": 0, "valence_spin_splitting_coefficient_α_eV_Å": 0, "conduction_spin_splitting_meV": 0, "conduction_spin_splitting_coefficient_α_eV_Å": 0}, "ground_state": {"method": "r²SCAN+rVV10", "program": "dft", "energy_above_hull_meV_per_atom": 40, "magnetic_order": "none"}, "notes_on_the_results": {"notes": ["Without the coupling, neither edge is a threefold level that lies clear of the other bands, so no split-off energy is given."]}, "run_times": {"this_property": ["r²SCAN single point, 2 runs (9 atoms): 9 s (3×3×3 k-mesh) and 19 s (5×5×5 k-mesh) on 4 vCPUs (Intel Xeon).", "r²SCAN single point with band energies, 3 runs (9 atoms, 3×3×3 k-mesh): from 16 s (bands at 30 k-points) to 33 s (bands at 74 k-points) on 4 vCPUs (Intel Xeon), summing to 79 s.", "r²SCAN+SOC single point with band energies (9 atoms, 3×3×3 k-mesh, with a search for the band edges over many further k-points): 11 s on 16 vCPUs (Intel Xeon).", "Together these used 10 vCPU-minutes."]}}